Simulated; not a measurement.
{"formula": "YbThGe2O7", "space_group": "C2", "property": "plasma frequency and Fermi velocity", "method": {"name": "r²SCAN", "program": "The DFT code and BoltzTraP2 26.3.1", "known_error": "In our tests on 28 metals, its plasma frequencies missed the measured ones by 13% in the median and were mostly too high, most of all in the magnets Fe and FeSn, at 1.7 and 2.6 times the measured."}, "notes": ["BoltzTraP2 interpolated the bands from 979 irreducible k-points. The sums over the Fermi surface are at 300 K, without spin–orbit coupling. The plasma frequency is Drude's, unscreened. All electrons are taken to have one mean free path λ, which isn't calculated. Correlations that make electrons heavier are left out.", "The remaining notes are on the crystal's structure and ground state.", "r²SCAN binds trivalent Yb too weakly, by about 0.6 eV for each Yb atom beyond its usual error, and divalent YbCl₂ by 0.4, in our tests against measurement."], "caution": "Some of these results are doubtful; see the notes after them.", "structure": {"cell": {"a": 7.187, "b": 9.291, "c": 4.996, "beta": 101.58}, "sites": [["Yb", "2a", 0, 0, 0], ["Th", "2a", 0, 0.6049, 0], ["Ge", "4c", 0.2238, 0.3058, 0.4147], ["O", "2b", 0, 0.3407, 0.5], ["O", "4c", 0.1113, 0.7979, 0.2763], ["O", "4c", 0.2378, 0.15, 0.2217], ["O", "4c", 0.2458, 0.4594, 0.218]], "relaxed_in": "r²SCAN", "starting_structure": "a calculated one from the Alexandria database"}, "values": {"plasma_frequency_eV": 0.67, "rms_fermi_velocity_1e5_m_per_s": 1.01, "resistivity_times_mean_free_path_1e-16_ohm_m2": 237, "lowest_plasma_frequency_eV": 0.64, "highest_plasma_frequency_eV": 0.71, "resistivity_times_mean_free_path_along_best_axis_1e-16_ohm_m2": 197, "resistivity_times_mean_free_path_along_worst_axis_1e-16_ohm_m2": 278}, "ground_state": {"method": "r²SCAN", "program": "dft", "energy_above_hull_meV_per_atom": 131, "magnetic_order": "none", "kind_of_order_is_decided_in_this_method": false}, "notes_on_the_results": {"notes": ["The plasma frequency is 0.71 eV at 17° from [10−1], 0.65 along b and 0.64 at 4° from [101], with a root mean square of 0.67. On their own k-mesh, these sums have 0.25 states per eV and atom at the Fermi level.", "The resistivity times λ is 197 × 10⁻¹⁶ Ω m² at 16° from [10−1], 252 at 5° from [101] and 278 along b, with a harmonic mean of 237.", "r²SCAN puts ytterbium's filled 4f states too high, so the real crystal may be a semiconductor, with no Fermi surface.", "In this method it has few carriers, whose number rests on a slight overlap of the bands, so these figures are only rough.", "The remaining notes are on the crystal's structure and ground state.", "r²SCAN puts ytterbium's filled 4f states too high, which often closes a gap. In that functional the crystal's electrons nearly fill whole bands, so the real one may well be a semiconductor.", "Spin–orbit coupling takes the ground state's density of states at the Fermi level from 0.30 to 2.13 per eV per atom. So large a change may come from a sharp peak, and is then unreliable."]}, "run_times": {"this_property": ["r²SCAN single point with band energies, 5 runs (11 atoms, 288 k-points): from 13 s (bands at 144 k-points) to 53 s (bands at 979 k-points) on 16 vCPUs (Intel Xeon), summing to 2.6 min.", "BoltzTraP2, band interpolation and Boltzmann transport, 3 runs (11 atoms, 8 bands): from 8 s (144 irreducible k-points) to 13 s (979 irreducible k-points) on 4 vCPUs (Intel Xeon), summing to 29 s.", "Together these used 43 vCPU-minutes."]}}